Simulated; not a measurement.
{"formula": "RaPbCl4", "space_group": "P4/mmm", "property": "effective masses", "method": {"name": "r²SCAN+rVV10 without spin–orbit coupling or phonons, as the bare bands' conductivity masses, averaged over each edge's carriers at 300 K", "program": "The DFT code and BoltzTraP2 26.3.1", "known_error": "Without spin–orbit coupling, masses in compounds of Tl, Pb, Bi, Po or At can be far off, and in our tests on two lead chalcogenides were about four times the measured ones or more."}, "notes": ["A carrier's mass is the harmonic mean over directions.", "The distance to the next band is the least at one k-point, among the states within 0.1 eV of the edge.", "Spin–orbit coupling on its heavy atoms can change the masses markedly.", "The remaining notes are on the crystal's structure and ground state.", "Nearly all the compounds of Ra from which the hull is built are copies of like elements' compounds, so a missing competing phase is likelier than usual.", "Without spin–orbit coupling, the gap in r²SCAN+rVV10 of a halide of Tl or Pb is typically about 10% too narrow.", "With spin–orbit coupling a gap in r²SCAN+rVV10 is usually too narrow, so it needn't be nearer the real one than the gap without."], "structure": {"cell": {"a": 5.081, "c": 7.281}, "sites": [["Ra", "1a", 0, 0, 0], ["Pb", "1d", 0.5, 0.5, 0.5], ["Cl", "4i", 0, 0.5, 0.2666]], "relaxed_in": "r²SCAN+rVV10", "starting_structure": "a guess, made by putting other elements into another crystal's structure, with its cell estimated from like compounds, by learned potentials and a fit to DFT's volumes"}, "values": {"electron_mass_mₑ": 0.46, "electron_masses_by_direction_mₑ": {"in the ab plane": 0.36, "along c": 1.0}, "electron_density_of_states_mass_mₑ": 0.5, "effective_density_of_conduction_states_at_300_K_per_cm3": 8.9e+18, "conduction_bottom_at": "Z", "distance_to_the_next_conduction_band_eV": 1.65, "hole_mass_mₑ": 1.6, "hole_masses_by_direction_mₑ": {"in the ab plane": 1.4, "along c": 2.2}, "hole_density_of_states_mass_mₑ": 2.5, "effective_density_of_valence_states_at_300_K_per_cm3": 1e+20, "valence_top_at": "R", "distance_to_the_next_valence_band_eV": 0.42}, "ground_state": {"method": "r²SCAN+rVV10", "program": "dft", "energy_above_hull_meV_per_atom": 43, "magnetic_order": "none"}, "run_times": {"this_property": ["r²SCAN+rVV10 single point with band energies, 2 runs (6 atoms, 64 k-points): 12 s (bands at 39 k-points) and 15 s (bands at 45 k-points) on 4 vCPUs (Intel Xeon).", "r²SCAN+rVV10 single point with band energies, 4 runs (6 atoms, 64 k-points): from 8 s (bands at 188 k-points) to 18 s (bands at 320 k-points) on 16 vCPUs (Intel Xeon), summing to 46 s.", "BoltzTraP2, band interpolation and Boltzmann transport (6 atoms, 6 bands, 435 irreducible k-points): 13 s on 4 vCPUs (Intel Xeon).", "Together these used 15 vCPU-minutes."]}}